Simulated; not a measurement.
{"formula": "Ga4CO4", "space_group": "Cmc2_1", "property": "refractive index and optical absorption", "method": {"name": "r²SCAN by independent particles, moved to HSE06's gap, without excitons, local fields, phonons or spin–orbit coupling", "program": "dft", "known_error": "In our tests on 54 crystals with direct gaps over 1.2 eV, it missed the refractive index measured below the gap by 3% on average, while Abbe numbers were about a quarter too high, and absorption near the edge was often only half the measured."}, "notes": ["The remaining notes are on the crystal's structure and ground state.", "The gap in r²SCAN is typically 20 to 30% too narrow, by our tests."], "values": {"refractive_index_at_long_wavelengths": 1.89, "electronic_permittivity": 3.58, "refractive_index_at_589_nm": 1.93, "refractive_index_at_589_nm_by_polarisation": {"along a": 1.95, "along b": 1.91, "along c": 1.95}, "birefringence_at_long_wavelengths": 0.045, "birefringence_at_589_nm": 0.045, "abbe_number": 31, "onset_of_direct_absorption_at_1_per_μm_eV": 4.23, "onset_above_band_gap_eV": 0.03, "onset_of_direct_absorption_at_10_per_μm_eV": 4.86, "direct_absorption_at_589_nm_per_μm": 0, "efficiency_of_an_ideal_solar_cell_0.5_μm_thick_by_direct_absorption_percent": 0.0}, "structure": {"cell": {"a": 5.952, "b": 8.778, "c": 9.356}, "sites": [["Ga", "4a", 0, 0.061, 0], ["Ga", "4a", 0, 0.3967, 0.0773], ["Ga", "8b", 0.2346, 0.3302, 0.7834], ["C", "4a", 0, 0.1967, 0.1688], ["O", "4a", 0, 0.1886, 0.8351], ["O", "4a", 0, 0.436, 0.6932], ["O", "8b", 0.2436, 0.069, 0.4615]], "relaxed_in": "r²SCAN", "starting_structure": "a guess, made by putting other elements into another crystal's structure, and relaxing or resizing it with learned potentials"}, "ground_state": {"method": "r²SCAN", "program": "dft", "energy_above_hull_meV_per_atom": 62, "magnetic_order": "none"}, "notes_on_the_results": {"notes": ["Every transition is moved up by 0.95 eV, which makes the least direct gap 4.20 eV, as in HSE06. That is also its band gap.", "The transition across r²SCAN's least direct gap, at Γ, is allowed: its Kane energy 2|p|²/m is 6.04 eV, as a mean over polarisations (0.00 along a, 9.0 along b and 9.1 along c). That is summed over the 2 transitions within about 0.03 eV of the lowest.", "Some polarisation reaches 1 per μm at 4.21 eV, and at 4.39 eV all of them do, a spread of 0.18 eV. By axis, it is first reached at 4.39 eV along a, 4.23 eV along b and 4.21 eV along c.", "Up to 11 eV, the mean ε₂, smoothed by 0.1 eV, has peaks of 4.5 at 8.4 eV and 4.7 at 9.7 eV.", "The onsets share the error of HSE06's gap. In our tests on crystals other than halides to which it gave 4 to 6 eV, HSE06 missed 14 measured band gaps by 0.4 eV on average, nearly always too narrow, and 28 edges of absorption by as much, either way."]}, "run_times": {"this_property": ["HSE06 single point (18 atoms, 32 k-points): 16 s on 16 vCPUs (AMD EPYC).", "r²SCAN single point with independent-particle optics (18 atoms, 96 k-points, 48-point k-mesh for the optics, 134 bands, k·p interpolation between the k-points): 52 s on 4 vCPUs (AMD EPYC).", "r²SCAN single point with independent-particle optics (18 atoms, 96 k-points, 1 k-point for the optics, 29 empty bands): 28 s on 4 vCPUs (AMD EPYC).", "Together these used 9.6 vCPU-minutes."]}}